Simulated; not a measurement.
{"formula": "CuAg12In3", "space_group": "P4/mmm", "property": "Bader charges", "method": {"name": "r²SCAN, with Bader's analysis of the density", "program": "our DFT code", "known_error": "In our tests on over 100 crystals, our DFT code's and VASP's mean charges of an element differed by 0.01 e in the median, and by about 0.3 e at most, in perchlorates, where our DFT code's match a calculation with all the electrons."}, "notes": ["Sites are numbered by element in the order of the structure's list, and are given only where an element's atoms differ by 0.05 e or more.", "A Bader charge is not an oxidation state: in a salt it's usually smaller, and in an alloy it also counts how the atoms share the space.", "Our own script averages the atoms' charges, and gives any maximum of the density on a bond between two like atoms of a non-metal or metalloid to those atoms.", "Electrons between the atoms, as in an electride, count as an atom's unless the density has a maximum there."], "values": {"mean_charges_e": {"Cu": 0.11, "Ag": -0.12, "In": 0.44}, "charges_of_unlike_sites_e": {"Ag1": -0.04, "Ag2": -0.15, "Ag3": -0.14, "Ag4": -0.1, "Ag5": -0.14}, "mean_basin_volumes_Å3": {"Cu": 13.6, "Ag": 17.9, "In": 18.3}}, "structure": {"cell": {"a": 4.17, "c": 16.317}, "sites": [["Cu", "1a", 0, 0, 0], ["Ag", "1c", 0.5, 0.5, 0], ["Ag", "1d", 0.5, 0.5, 0.5], ["Ag", "2h", 0.5, 0.5, 0.2426], ["Ag", "4i", 0, 0.5, 0.1141], ["Ag", "4i", 0, 0.5, 0.3711], ["In", "1b", 0, 0, 0.5], ["In", "2g", 0, 0, 0.2417]], "relaxed_in": "r²SCAN", "starting_structure": "a calculated one from the Alexandria database"}, "ground_state": {"method": "r²SCAN", "program": "our DFT code", "energy_above_hull_meV_per_atom": 35, "magnetic_order": "none"}, "run_times": {"this_property": ["Our DFT code, r²SCAN single point with Bader charges (16 atoms, 768 k-points): 29 s on 16 vCPUs (Intel Xeon)."]}}